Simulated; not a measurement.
{"material": "amorphous SiO₂/largely crystalline HfO₂ with an oxide layer of 75% Sr and 25% Mg", "family": "dipole layers between amorphous silica and largely crystalline hafnia", "design": {"dopant": "Mg", "codopant": "Sr", "share": 75}, "added_cations_1e14_per_cm2": {"Mg": 1.81, "Sr": 5.44}, "method": "Learned potentials made this structure. NEP89 quenched the two films, and PET-MAD relaxed them, and then, with every mass set to 25 u, melted the middle of the stack at 5000 K, held it at 3200 K for 4.5 ps, cooled it to 1400 K in 9 ps and then to 100 K, and relaxed it. r²SCAN at 500 eV (PAW, Γ point, dipole correction) then relaxed it for up to 12 steps, towards 0.12 eV/Å. Atoms tagged 0 stayed where the potentials put them, and those tagged 2 moved as one body. The undoped stacks' and crystalline oxides' values were calculated beforehand in the DFT code, with the same PAW files. A threshold shift is the vacuum step of a blank, which is the same stack with a layer of HfO₂, less this stack's.", "check_against_measurements": "This method missed its check: for six elements, differences between mean shifts were 0.32 V off, where 0.25 was allowed and predicting no change gives 0.44. That supports a large change's direction, and not its size. The other quantities are unchecked. Measured with Sr alone, in other stacks: the most negative of five caps of unknown dose (Kirsch et al., Applied Physics Letters, 2008), whose shifts were 0.25 to 0.6 V in size (Sivasubramani et al., VLSI Symposium 2007).", "limits": "There is no silicon channel, gate metal or fixed charge, and the layer was put at the interface by hand. The potentials have no explicit long-range electrostatics. PET-MAD's energies favour large dipoles more than r²SCAN's do, so it probably exaggerates differences between layers. The slab's free faces can set its gap. The melt's height is fixed by an assumed volume for each oxide, which the added thickness mostly repeats.", "note": "This is one small glass. Its step scatters from glass to glass by 0.6 to 1.2 V, depending on the layer, so only the mean of many is a prediction. A state's shares are as the DFT code divides it among the atoms, and another division would give other shares.", "zero_of_the_shifts": "The blank only adds HfO₂ to HfO₂, which should shift nothing, yet its vacuum step lies 0.26 ± 0.05 V from that of the stack with no layer, for an unknown cause. So the zero of these shifts is unsure by about that much, and those from the blank were mostly more negative than the measured ones.", "threshold_shift_of_all_cells_V": {"mean": -1.016, "standard_error": 0.078, "cells": 127, "mean_from_the_stack_with_no_layer": -0.744}, "r2SCAN": {"vacuum_step_hafnia_less_silica_eV": -0.891, "slab_gap_eV": 4.262, "highest_filled_state_shares": {"Si": 0.0, "O": 0.93, "Hf": 0.05, "Mg": 0.0, "Sr": 0.02}, "lowest_empty_state_shares": {"Si": 0.0, "O": 0.41, "Hf": 0.58, "Mg": 0.0, "Sr": 0.0}, "threshold_shift_V": -1.192, "largest_force_left_eV_per_angstrom": 0.12, "dopants": {"Mg": {"effective_coordination_number": 4.31, "oxygen_bond_angstrom": 2.012, "share_of_its_oxygens_on_Si": 0.71, "share_of_its_oxygens_on_Hf": 0.43}, "Sr": {"effective_coordination_number": 4.86, "oxygen_bond_angstrom": 2.509, "share_of_its_oxygens_on_Si": 0.82, "share_of_its_oxygens_on_Hf": 0.36}}, "Si_O_Si_bridges": 40, "oxygens_on_one_Si": 16, "O_O_bonds": 0}, "structure_from_the_learned_potentials": {"cell_angstrom": [10.5, 10.5, 29.0], "elements": "Si Si Si O O Si O Si O O O O O Si O Si O Si O O O Si O O Si O O O O O Si Si Si O Si Si O Si O O O O Si O Si O O O O O Si Si O O O Si Si O O O Si O O Si O O O O O O O O Hf O O O Hf O O O O O O O O O O O Hf Hf O O O O Hf O Hf Hf Hf Hf Hf O O O O Hf O Hf O Hf Hf O O O O Hf O O Hf O Hf Hf Hf O O Hf Hf O Hf Hf O O O O Hf O O O O O O O O O O Mg O O O Mg Sr Sr O O O Sr Sr Sr O Sr", "tags": "1000001001111010101000100000111111001100000110100011111111101111011010001222122122122221111112211121212112121222112111222112211122122121112212211111111111111111", "positions_angstrom": [[7.461, 8.906, 13.506], [4.351, 6.326, 8.87], [2.448, 8.462, 8.021], [2.838, 4.144, 6.181], [7.627, 9.33, 5.323], [5.653, 1.527, 7.77], [5.097, 0.844, 9.098], [7.677, 0.293, 6.018], [6.146, 0.677, 6.451], [4.717, 4.868, 12.473], [8.555, 9.977, 14.094], [3.84, 6.302, 10.376], [6.16, 9.769, 12.96], [7.079, 5.138, 6.124], [8.651, 2.433, 12.199], [1.261, 4.443, 6.431], [2.027, 3.352, 10.339], [0.442, 7.311, 6.372], [5.164, 7.47, 12.283], [1.574, 8.473, 6.638], [0.241, 3.421, 5.63], [9.214, 2.897, 5.946], [0.32, 4.195, 13.721], [8.537, 1.519, 5.287], [8.112, 7.9, 5.953], [5.745, 7.101, 8.712], [7.882, 7.853, 7.574], [10.353, 6.924, 7.823], [9.96, 3.6, 10.136], [0.45, 1.474, 11.399], [0.378, 7.141, 9.375], [9.55, 2.219, 10.918], [8.699, 6.99, 11.32], [0.916, 5.796, 10.08], [7.291, 6.694, 8.563], [4.309, 4.074, 6.86], [9.412, 8.496, 16.246], [9.655, 9.865, 15.345], [3.362, 9.729, 8.369], [4.557, 2.524, 7.172], [8.149, 4.062, 5.562], [8.451, 0.153, 7.436], [8.473, 1.536, 8.304], [9.953, 7.741, 10.586], [3.913, 10.473, 9.704], [7.405, 5.312, 7.715], [1.476, 8.332, 9.328], [3.285, 7.091, 7.935], [7.002, 2.208, 8.374], [9.685, 7.836, 5.519], [4.804, 9.055, 12.307], [9.716, 5.34, 13.728], [7.851, 6.464, 10.049], [2.682, 6.549, 12.755], [9.029, 5.681, 12.216], [4.931, 3.007, 16.231], [2.026, 2.009, 11.296], [8.961, 1.211, 9.791], [2.449, 2.236, 12.798], [4.376, 4.826, 8.294], [4.087, 6.263, 11.997], [8.073, 8.161, 12.2], [10.211, 6.744, 14.351], [0.864, 4.237, 9.641], [0.984, 4.418, 8.051], [2.786, 0.839, 10.454], [3.571, 9.446, 13.226], [9.368, 2.627, 7.544], [9.534, 0.812, 16.106], [7.318, 6.586, 5.389], [1.026, 5.926, 5.793], [5.529, 4.662, 5.934], [1.44, 9.924, 19.643], [3.852, 6.443, 21.89], [6.339, 1.196, 23.65], [3.852, 9.942, 21.892], [6.684, 2.986, 19.508], [6.381, 6.443, 21.693], [1.134, 6.439, 21.714], [2.492, 4.727, 19.832], [6.338, 4.694, 23.647], [3.539, 1.189, 23.71], [5.282, 1.256, 19.902], [8.778, 8.19, 23.713], [1.093, 4.689, 23.67], [6.339, 8.199, 23.643], [9.108, 2.936, 21.898], [5.318, 9.861, 18.028], [6.656, 9.93, 19.518], [3.964, 8.137, 18.198], [5.297, 8.185, 20.043], [10.492, 4.731, 20.084], [5.213, 4.626, 20.007], [6.38, 9.95, 21.689], [2.39, 6.44, 23.293], [8.091, 5.786, 17.195], [1.372, 6.446, 19.602], [9.345, 4.671, 18.402], [10.226, 1.188, 22.193], [9.316, 1.221, 18.216], [7.631, 9.941, 23.278], [0.114, 9.945, 18.146], [1.135, 9.941, 21.712], [6.116, 3.208, 15.164], [2.517, 8.141, 19.754], [2.39, 2.938, 23.293], [2.991, 2.867, 18.249], [10.223, 4.687, 22.196], [7.764, 7.98, 19.514], [7.631, 6.44, 23.28], [2.39, 9.94, 23.294], [9.108, 9.938, 21.896], [10.487, 8.207, 20.068], [2.525, 1.131, 19.939], [6.383, 2.939, 21.69], [1.458, 2.903, 19.626], [4.388, 1.487, 16.342], [2.771, 9.961, 18.047], [7.631, 2.937, 23.279], [3.538, 8.19, 23.709], [4.97, 4.692, 22.174], [3.867, 4.766, 18.284], [6.5, 6.406, 19.609], [1.136, 2.934, 21.711], [3.854, 2.941, 21.894], [9.352, 8.358, 18.335], [3.916, 1.042, 18.37], [2.63, 6.373, 17.924], [4.969, 8.194, 22.172], [4.971, 1.192, 22.173], [8.374, 4.913, 14.603], [1.094, 8.191, 23.67], [8.777, 4.687, 23.711], [10.449, 6.503, 18.077], [10.224, 8.19, 22.195], [7.788, 4.74, 19.725], [10.483, 1.223, 19.996], [8.095, 9.996, 18.089], [1.095, 1.192, 23.67], [8.781, 1.186, 23.712], [0.127, 3.026, 18.077], [9.108, 6.44, 21.901], [3.537, 4.692, 23.708], [5.228, 6.409, 18.092], [0.591, 9.727, 14.608], [7.456, 4.152, 16.219], [3.716, 8.159, 16.284], [5.56, 3.326, 17.772], [8.14, 3.014, 17.783], [8.415, 6.869, 15.526], [2.775, 4.342, 13.882], [1.408, 8.602, 12.535], [7.021, 7.961, 14.705], [7.782, 1.304, 19.68], [4.552, 9.44, 10.745], [0.008, 1.837, 13.897], [1.437, 7.637, 15.935], [6.829, 3.879, 12.902], [3.844, 4.217, 16.16], [5.007, 9.789, 15.337]]}, "structure_after_r2SCAN": {"cell_angstrom": [10.5, 10.5, 29.0], "elements": "Si Si Si O O Si O Si O O O O O Si O Si O Si O O O Si O O Si O O O O O Si Si Si O Si Si O Si O O O O Si O Si O O O O O Si Si O O O Si Si O O O Si O O Si O O O O O O O O Hf O O O Hf O O O O O O O O O O O Hf Hf O O O O Hf O Hf Hf Hf Hf Hf O O O O Hf O Hf O Hf Hf O O O O Hf O O Hf O Hf Hf Hf O O Hf Hf O Hf Hf O O O O Hf O O O O O O O O O O Mg O O O Mg Sr Sr O O O Sr Sr Sr O Sr", "tags": "1000001001111010101000100000111111001100000110100011111111101111011010001222122122122221111112211121212112121222112111222112211122122121112212211111111111111111", "positions_angstrom": [[7.413, 8.964, 13.466], [4.351, 6.326, 8.87], [2.448, 8.462, 8.021], [2.838, 4.144, 6.181], [7.627, 9.33, 5.323], [5.653, 1.527, 7.77], [5.11, 0.84, 9.096], [7.677, 0.293, 6.018], [6.146, 0.677, 6.451], [4.717, 4.903, 12.462], [8.483, 10.056, 14.043], [3.834, 6.308, 10.37], [6.126, 9.818, 12.892], [7.079, 5.138, 6.124], [8.696, 2.435, 12.213], [1.261, 4.443, 6.431], [2.04, 3.37, 10.318], [0.442, 7.311, 6.372], [5.154, 7.499, 12.275], [1.574, 8.473, 6.638], [0.241, 3.421, 5.63], [9.214, 2.897, 5.946], [0.337, 4.278, 13.736], [8.537, 1.519, 5.287], [8.112, 7.9, 5.953], [5.745, 7.101, 8.712], [7.882, 7.853, 7.574], [10.353, 6.924, 7.823], [9.969, 3.594, 10.134], [0.481, 1.479, 11.378], [0.372, 7.154, 9.376], [9.572, 2.213, 10.918], [8.699, 7.026, 11.311], [0.899, 5.807, 10.082], [7.291, 6.694, 8.563], [4.309, 4.074, 6.86], [9.327, 8.634, 16.204], [9.576, 9.988, 15.293], [3.362, 9.729, 8.369], [4.557, 2.524, 7.172], [8.149, 4.062, 5.562], [8.451, 0.153, 7.436], [8.473, 1.536, 8.304], [9.947, 7.778, 10.57], [3.917, 10.475, 9.693], [7.405, 5.312, 7.715], [1.48, 8.332, 9.324], [3.285, 7.091, 7.935], [7.002, 2.208, 8.374], [9.685, 7.836, 5.519], [4.777, 9.074, 12.274], [9.713, 5.402, 13.707], [7.858, 6.478, 10.043], [2.675, 6.599, 12.732], [9.068, 5.717, 12.18], [4.856, 3.169, 16.202], [2.046, 2.029, 11.276], [8.969, 1.215, 9.788], [2.469, 2.281, 12.775], [4.376, 4.826, 8.294], [4.082, 6.295, 11.99], [8.054, 8.187, 12.186], [10.165, 6.824, 14.326], [0.86, 4.248, 9.64], [0.984, 4.418, 8.051], [2.808, 0.859, 10.441], [3.536, 9.493, 13.167], [9.368, 2.627, 7.544], [9.444, 0.942, 16.041], [7.318, 6.586, 5.389], [1.026, 5.926, 5.793], [5.529, 4.662, 5.934], [1.36, 10.138, 19.594], [3.775, 6.651, 21.843], [6.262, 1.404, 23.602], [3.775, 10.15, 21.845], [6.611, 3.162, 19.476], [6.304, 6.651, 21.645], [1.057, 6.647, 21.666], [2.413, 4.936, 19.79], [6.261, 4.902, 23.6], [3.463, 1.397, 23.663], [5.202, 1.449, 19.871], [8.702, 8.399, 23.666], [1.017, 4.897, 23.622], [6.262, 8.407, 23.595], [9.032, 3.144, 21.851], [5.242, 10.082, 17.966], [6.565, 10.125, 19.465], [3.879, 8.348, 18.156], [5.211, 8.396, 19.989], [10.41, 4.932, 20.032], [5.129, 4.822, 19.95], [6.304, 10.158, 21.641], [2.314, 6.648, 23.246], [8.016, 5.888, 17.097], [1.283, 6.646, 19.558], [9.25, 4.857, 18.35], [10.149, 1.396, 22.146], [9.229, 1.4, 18.164], [7.555, 10.149, 23.23], [0.046, 10.133, 18.081], [1.059, 10.149, 21.665], [6.052, 3.31, 15.138], [2.43, 8.342, 19.705], [2.314, 3.146, 23.245], [2.866, 3.079, 18.19], [10.146, 4.896, 22.148], [7.664, 8.155, 19.418], [7.555, 6.648, 23.232], [2.314, 10.148, 23.246], [9.031, 10.147, 21.849], [10.399, 8.419, 20.022], [2.448, 1.353, 19.903], [6.306, 3.147, 21.643], [1.363, 3.116, 19.572], [4.233, 1.677, 16.273], [2.695, 10.181, 18.022], [7.554, 3.145, 23.232], [3.462, 8.398, 23.662], [4.893, 4.9, 22.126], [3.787, 4.962, 18.246], [6.405, 6.596, 19.564], [1.059, 3.142, 21.664], [3.777, 3.149, 21.847], [9.279, 8.561, 18.288], [3.826, 1.265, 18.337], [2.544, 6.571, 17.88], [4.892, 8.402, 22.124], [4.894, 1.4, 22.126], [8.356, 4.961, 14.534], [1.018, 8.399, 23.623], [8.701, 4.895, 23.664], [10.352, 6.7, 18.035], [10.148, 8.398, 22.148], [7.699, 4.939, 19.669], [10.404, 1.419, 19.933], [8.017, 10.192, 18.049], [1.018, 1.4, 23.623], [8.704, 1.395, 23.664], [0.037, 3.231, 18.014], [9.032, 6.648, 21.854], [3.461, 4.9, 23.661], [5.139, 6.609, 18.045], [0.52, 9.841, 14.567], [7.436, 4.24, 16.136], [3.62, 8.391, 16.246], [5.449, 3.432, 17.758], [8.049, 3.171, 17.75], [8.369, 6.968, 15.471], [2.773, 4.405, 13.862], [1.366, 8.642, 12.522], [6.954, 8.031, 14.662], [7.708, 1.486, 19.648], [4.544, 9.418, 10.705], [0.071, 1.907, 13.893], [1.368, 7.747, 15.92], [6.83, 3.891, 12.839], [3.818, 4.422, 16.127], [4.914, 9.987, 15.268]]}, "run_times": ["melt and quench of 2 cells with the learned potential PET-MAD, 64 runs (160 atoms): 2,063 to 6,401 s each on 4 vCPUs (AMD EPYC, Intel Xeon).", "r²SCAN relaxation, 127 runs (160 atoms): 87 to 799 s each on 16 vCPUs (AMD EPYC, Intel Xeon).", "HSE06 single point, 4 runs (160 atoms): 402 to 529 s each on 16 vCPUs (AMD EPYC)."]}